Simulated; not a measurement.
{"formula": "V6NiIr5", "space_group": "P2/m", "property": "Mössbauer parameters", "of": {"nucleus": "193Ir"}, "method": {"name": "r²SCAN", "program": "dft", "known_error": "These runs use the DFT code's usual PAW data, as the ground state did."}, "notes": ["The hyperfine field rests on the calculated magnetic order, leaves out its orbital and dipolar parts, which can be as large, and isn't given as a value. It has hardly been tested at this nucleus, and may be several times off.", "Spin–orbit coupling is left out, which can move the gradients at and beside Ir. In our tests it moved some heavy elements' by next to nothing, and Bi's in Bi₂Se₃ by over half.", "The gradients are those of the magnetic state, whose order, uneven filling of the orbitals or slight distortion can give a site a gradient or an asymmetry that the structure's symmetry forbids.", "The remaining notes are on the crystal's structure and ground state.", "r²SCAN can give a metal moments that are too large, or that the real one lacks, and can choose the wrong order."], "caution": "Some of these results are doubtful; see the notes after them.", "values": {"sites": {"Ir1": {"isomer_shift_mm_per_s": 1.49, "quadrupole_splitting_mm_per_s": -2.64, "Vzz_1e21_V_per_m2": -17.0, "asymmetry": 0.21, "Vzz_axis": "towards a neighbouring Ir", "contact_hyperfine_field_T": null}, "Ir2": {"isomer_shift_mm_per_s": 1.55, "quadrupole_splitting_mm_per_s": -1.32, "Vzz_1e21_V_per_m2": -8.49, "asymmetry": 0.19, "Vzz_axis": "along b (towards a neighbouring Ir)", "contact_hyperfine_field_T": null}, "Ir3": {"isomer_shift_mm_per_s": 1.4, "quadrupole_splitting_mm_per_s": 2.09, "Vzz_1e21_V_per_m2": 13.4, "asymmetry": 0.22, "Vzz_axis": "at 46° to its shortest bond (to V)", "contact_hyperfine_field_T": null}}, "mean_isomer_shift_mm_per_s": 1.48}, "structure": {"cell": {"a": 4.534, "b": 5.456, "c": 6.523, "beta": 92.81}, "sites": [["V", "2i", 0, 0.2473, 0], ["V", "4o", 0.3393, 0.2474, 0.6658], ["Ni", "1d", 0.5, 0, 0], ["Ir", "1e", 0.5, 0.5, 0], ["Ir", "2m", 0.1645, 0, 0.3252], ["Ir", "2n", 0.1674, 0.5, 0.3339]], "relaxed_in": "r²SCAN", "starting_structure": "a calculated one from the Alexandria database"}, "ground_state": {"method": "r²SCAN", "program": "dft", "energy_above_hull_meV_per_atom": 54, "magnetic_order": "antiferromagnetic"}, "notes_on_the_results": {"notes": ["The parameters are for atoms at rest. Velocities are for the γ ray of 73 keV. The splitting has the sign of eQVzz, for the ground level's tabulated quadrupole moment Q of +751 mb (Stone, IAEA, INDC(NDS)-0833, 2021). A site's number counts its element's sites in the structure's order.", "At Ir1 the calculation gives a contact hyperfine field of zero.", "At Ir2, a coarser mesh of k-points changes the quadrupole splitting by 0.07 mm/s.", "At Ir2 the calculation gives a contact hyperfine field of size 6.1 T.", "At Ir3 the calculation gives a contact hyperfine field of zero.", "By Löwdin's projections in the DFT code, Ir1's d orbitals hold 7.97 electrons, and dxy + dx²−y² − (dxz + dyz)/2 − dz² is +0.01, with z along the axis of Vzz; Ir2's d orbitals hold 7.95 electrons, and dxy + dx²−y² − (dxz + dyz)/2 − dz² is 0.00, with z along the axis of Vzz; Ir3's d orbitals hold 7.95 electrons, and dxy + dx²−y² − (dxz + dyz)/2 − dz² is −0.03, with z along the axis of Vzz. These counts move charge from anions to cations, so they compare only between sites with like neighbours, and to about 0.03 electron. A positive imbalance makes Vzz more positive, but uneven p orbitals, which aren't counted, often outweigh it.", "The isomer shift is against Ir metal, from the density at the nucleus by a straight line that is fitted to the measured shifts of 7 sites. So few sites make the known error itself unsure, and five of them are complex ions, which we calculated in salts of our own choice."]}, "run_times": {"this_property": ["r²SCAN single point with electric field gradients (24 atoms, 560 k-points, spin-polarised): 6.5 min on 16 vCPUs (Intel Xeon).", "r²SCAN single point with electric field gradients on a coarser k-mesh as a check (24 atoms, 288 k-points, spin-polarised): 2.5 min on 16 vCPUs (Intel Xeon).", "r²SCAN single point (24 atoms, 288 k-points, spin-polarised): 2.8 min on 16 vCPUs (AMD EPYC).", "Together these used 3.2 vCPU-hours."]}}